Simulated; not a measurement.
{"formula": "BaGdCuTe3", "space_group": "Cmcm", "property": "infrared spectrum", "method": {"name": "r²SCAN+rVV10, from the harmonic vibrations at Γ and the Born charges, with those charges from Berry phases, and with the electronic permittivity in PBEsol", "program": "dft", "known_error": "In our tests of r²SCAN on 200 measured infrared and Raman lines of 41 crystals, half of the frequencies were within 1.6% and nine in ten within 7%, soft ones worst, but no intensity was compared with a measurement; none of those tests was on a magnet."}, "notes": ["By symmetry, the optical modes are 5Ag + 4B1g + B2g + 5B3g, seen in Raman spectra alone; 6B1u + 6B2u + 4B3u, seen in infrared spectra alone; and 2Au, seen in neither.", "Only a few kinds of bond are examined in naming a mode's motion, so it may also stretch others.", "The lines are at their harmonic, transverse frequencies. Stability away from Γ wasn't calculated. Intensities are areas, averaged over directions and for a mole of the formula as it's written. A relative one has the largest as 100, and is null where symmetry forbids the line. Brackets give the direction of the field that is absorbed. Only the main shares of the kinetic energy are given.", "The values leave out spin–orbit coupling.", "The remaining notes are on the crystal's structure and ground state.", "Without spin–orbit coupling, a narrow gap in r²SCAN+rVV10 of a compound of Sb, Te, Hg or Tl can be too wide as well as too narrow.", "With spin–orbit coupling a gap in r²SCAN+rVV10 is usually too narrow, so it needn't be nearer the real one than the gap without.", "r²SCAN+rVV10 can choose the wrong magnetic order, or give one to a crystal that really has none."], "caution": "Some of these results are doubtful; see the notes after them.", "structure": {"cell": {"a": 4.427, "b": 14.799, "c": 11.428}, "sites": [["Ba", "4c", 0, 0.2513, 0.25], ["Gd", "4a", 0, 0, 0], ["Cu", "4c", 0, 0.5331, 0.25], ["Te", "4c", 0, 0.9306, 0.25], ["Te", "8f", 0, 0.3618, 0.5633]], "relaxed_in": "r²SCAN+rVV10", "starting_structure": "a calculated one from the Materials Project"}, "values": {"infrared_active_lines": 16, "strongest_line_cm-1": 114, "its_intensity_km_per_mol": 245, "total_intensity_km_per_mol": 925, "highest_polar_longitudinal_frequency_cm-1": 170, "lines": [{"frequency_cm-1": 33, "symmetry": "B1u (∥ c)", "relative_intensity": 2, "raman_active": false, "kinetic_energy": "Te 42%, Gd 32%, Ba 25%"}, {"frequency_cm-1": 44, "symmetry": "Au", "relative_intensity": null, "raman_active": false, "kinetic_energy": "Gd 56%, Te 44%"}, {"frequency_cm-1": 45, "symmetry": "B1g", "relative_intensity": null, "raman_active": true, "kinetic_energy": "Te 43%, Cu 36%, Ba 21%"}, {"frequency_cm-1": 51, "symmetry": "B3u (∥ a)", "relative_intensity": 2, "raman_active": false, "kinetic_energy": "Cu 40%, Te 34%, Gd 25%"}, {"frequency_cm-1": 54, "symmetry": "B3g", "relative_intensity": null, "raman_active": true, "kinetic_energy": "Te 47%, Ba 41%"}, {"frequency_cm-1": 55, "symmetry": "Ag", "relative_intensity": null, "raman_active": true, "kinetic_energy": "Te 48%, Ba 30%, Cu 22%"}, {"frequency_cm-1": 58, "symmetry": "B1u (∥ c)", "relative_intensity": 9, "raman_active": false, "kinetic_energy": "Te 48%, Gd 30%, Cu 22%"}, {"frequency_cm-1": 70, "symmetry": "B3g", "relative_intensity": null, "raman_active": true, "kinetic_energy": "Ba 41%, Cu 31%, Te 29%"}, {"frequency_cm-1": 71, "symmetry": "B2u (∥ b)", "relative_intensity": 11, "raman_active": false, "kinetic_energy": "Te 52%, Cu 23%, Gd 15%"}, {"frequency_cm-1": 75, "symmetry": "B1g", "relative_intensity": null, "raman_active": true, "kinetic_energy": "Ba 53%, Cu 25%, Te 22%"}, {"frequency_cm-1": 77, "symmetry": "Ag", "relative_intensity": null, "raman_active": true, "kinetic_energy": "Ba 54%, Te 33%"}, {"frequency_cm-1": 84, "symmetry": "B3u (∥ a)", "relative_intensity": 0, "raman_active": false, "kinetic_energy": "Ba 66%, Gd 19%"}, {"frequency_cm-1": 84, "symmetry": "B1u (∥ c)", "relative_intensity": 19, "raman_active": false, "kinetic_energy": "Ba 55%, Te 21%, Gd 19%"}, {"frequency_cm-1": 87, "symmetry": "B2u (∥ b)", "relative_intensity": 28, "raman_active": false, "kinetic_energy": "Ba 53%, Te 34%"}, {"frequency_cm-1": 101, "symmetry": "B2g", "relative_intensity": null, "raman_active": true, "kinetic_energy": "Te 100%"}, {"frequency_cm-1": 108, "symmetry": "B2u (∥ b)", "relative_intensity": 5, "raman_active": false, "kinetic_energy": "Gd 52%, Cu 25%, Te 16%"}, {"frequency_cm-1": 108, "symmetry": "B1g", "relative_intensity": null, "raman_active": true, "kinetic_energy": "Te 78%, Ba 20%"}, {"frequency_cm-1": 110, "symmetry": "Au", "relative_intensity": null, "raman_active": false, "kinetic_energy": "Te 56%, Gd 44%"}, {"frequency_cm-1": 114, "symmetry": "B3u (∥ a)", "relative_intensity": 100, "raman_active": false, "kinetic_energy": "Te 58%, Gd 33%"}, {"frequency_cm-1": 117, "symmetry": "B3g", "relative_intensity": null, "raman_active": true, "kinetic_energy": "Te 84%"}, {"frequency_cm-1": 123, "symmetry": "Ag", "relative_intensity": null, "raman_active": true, "kinetic_energy": "Te 88%"}, {"frequency_cm-1": 123, "symmetry": "B1g", "relative_intensity": null, "raman_active": true, "kinetic_energy": "Te 57%, Cu 37%", "motion": "stretches Cu–Te"}, {"frequency_cm-1": 124, "symmetry": "B2u (∥ b)", "relative_intensity": 16, "raman_active": false, "kinetic_energy": "Te 75%"}, {"frequency_cm-1": 125, "symmetry": "B3u (∥ a)", "relative_intensity": 35, "raman_active": false, "kinetic_energy": "Te 55%, Cu 37%", "motion": "stretches Cu–Te"}, {"frequency_cm-1": 125, "symmetry": "B1u (∥ c)", "relative_intensity": 58, "raman_active": false, "kinetic_energy": "Te 38%, Gd 36%, Cu 25%"}, {"frequency_cm-1": 126, "symmetry": "Ag", "relative_intensity": null, "raman_active": true, "kinetic_energy": "Te 88%"}, {"frequency_cm-1": 137, "symmetry": "Ag", "relative_intensity": null, "raman_active": true, "kinetic_energy": "Cu 57%, Te 43%", "motion": "stretches Cu–Te"}, {"frequency_cm-1": 141, "symmetry": "B3g", "relative_intensity": null, "raman_active": true, "kinetic_energy": "Te 53%, Cu 46%", "motion": "stretches Cu–Te"}, {"frequency_cm-1": 143, "symmetry": "B1u (∥ c)", "relative_intensity": 0, "raman_active": false, "kinetic_energy": "Cu 38%, Te 38%, Gd 24%", "motion": "stretches Cu–Te"}, {"frequency_cm-1": 144, "symmetry": "B3g", "relative_intensity": null, "raman_active": true, "kinetic_energy": "Te 88%"}, {"frequency_cm-1": 145, "symmetry": "B2u (∥ b)", "relative_intensity": 27, "raman_active": false, "kinetic_energy": "Gd 56%, Te 42%"}, {"frequency_cm-1": 151, "symmetry": "B2u (∥ b)", "relative_intensity": 9, "raman_active": false, "kinetic_energy": "Cu 36%, Gd 34%, Te 31%", "motion": "stretches Cu–Te"}, {"frequency_cm-1": 152, "symmetry": "B1u (∥ c)", "relative_intensity": 57, "raman_active": false, "kinetic_energy": "Te 62%, Gd 38%"}]}, "ground_state": {"method": "r²SCAN+rVV10", "program": "dft", "energy_above_hull_meV_per_atom": 0, "magnetic_order": "antiferromagnetic", "kind_of_order_is_decided_in_this_method": false}, "notes_on_the_results": {"notes": ["HSE06 gave no electronic permittivity. The response to a field didn't converge with the k-points of our usual mesh, and no finer one was run. So PBEsol stood in for HSE06. In our tests PBEsol+U's value was 8 to 34% above HSE06's in seven magnets, and 81% in one with a narrow gap, so it doesn't compare well with another crystal's in HSE06.", "The Born charges, as means over directions and each element's atoms, are 2.96 for Ba, 3.83 for Gd, 0.52 for Cu and −2.43 for Te. A line's dipole needn't follow from the mean Born charges, since their principal values run from 2.28 to 4.73 for Gd and from −3.33 to −1.87 for Te.", "The remaining notes are on the crystal's structure and ground state.", "The magnetic order is undecided, since the lowest states are too close to rank with confidence.", "The gap depends on the order: in r²SCAN+rVV10 and on the same k-points, another state, with a net moment of 7.0 μB per formula unit, has a gap that is 0.20 eV narrower."]}, "run_times": {"this_property": ["r²SCAN+rVV10 finite-difference Γ-point phonons with their ground state (12 atoms, 80 k-points, spin-polarised): 12 min on 16 vCPUs (Intel Xeon).", "r²SCAN+rVV10 single point with Berry-phase polarisation, 16 runs (12 atoms, 324 k-points, spin-polarised): 67 s to 4.9 min each on 16 vCPUs (Intel Xeon), summing to 40 min.", "HSE06 single point (12 atoms, 24 k-points, spin-polarised): 2.1 min on 16 vCPUs (Intel Xeon).", "HSE06 DFPT permittivity and Born charges with their ground state (12 atoms, 24 k-points, spin-polarised): 52 min on 32 vCPUs (Intel Xeon).", "PBEsol single point (12 atoms, 24 k-points, spin-polarised): 8 s on 4 vCPUs (AMD EPYC 9R45).", "PBEsol single point (12 atoms, 120 k-points, spin-polarised): 17 s on 16 vCPUs (Intel Xeon).", "PBEsol single point with band energies, 2 runs (12 atoms, 120 k-points, spin-polarised): 17 s (bands at 11 k-points) and 58 s (bands at 105 k-points) on 16 vCPUs (Intel Xeon).", "PBEsol DFPT permittivity and Born charges with their ground state (12 atoms, 120 k-points, further k-points of its own for the field's response, spin-polarised): 5.7 min on 16 vCPUs (Intel Xeon).", "Together these used 44 vCPU-hours."]}}